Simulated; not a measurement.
{"formula": "Li2CeAcTe4", "space_group": "P2/m", "property": "refractive index and optical absorption", "method": {"name": "r²SCAN+rVV10 by independent particles, moved to HSE06's gap, without excitons, local fields, phonons or spin–orbit coupling", "program": "dft", "known_error": "We have no test on magnets, and in our tests on 54 other crystals with direct gaps over 1.2 eV, it missed the refractive index measured below the gap by 3% on average."}, "notes": ["In a magnet one shift for all transitions is crude, and those within an ion's own shell, which colour many such crystals, are missing. If p, d or f levels of Te form a band edge, spin–orbit coupling mixes them, which can brighten a weak or forbidden transition, though not one that parity forbids, and can shrink the spread between polarisations. r²SCAN+rVV10 misplaces the f levels of Ce, so the transitions from or to them are unreliable.", "Spin–orbit coupling, which is left out, splits a partly filled f shell, and may change the gap and this spectrum markedly.", "The onsets share the error of HSE06's gap. We have no test on such magnets, and in our tests on 44 magnetic insulators of 3d metals HSE06 missed the measured gap by 0.7 eV on average.", "The remaining notes are on the crystal's structure and ground state.", "r²SCAN leaves the 4f electron of trivalent Ce at the Fermi level, which can make an insulator a metal. A partly filled 4f shell has several states in r²SCAN, and a calculation can end in one that is up to 0.1 eV per atom above the lowest.", "r²SCAN+rVV10 can choose the wrong magnetic order, or give one to a crystal that really has none."], "caution": "Some of these results are doubtful; see the notes after them.", "values": {"refractive_index_at_long_wavelengths": 2.58, "electronic_permittivity": 6.67, "refractive_index_at_589_nm": 2.83, "refractive_index_at_589_nm_by_polarisation": {"perpendicular to the bc plane": 2.78, "along b": 2.86, "along c": 2.86}, "birefringence_at_long_wavelengths": 0.062, "birefringence_at_589_nm": 0.081, "abbe_number": null, "onset_of_direct_absorption_at_1_per_μm_eV": 2.56, "onset_above_band_gap_eV": 0.83, "onset_of_direct_absorption_at_10_per_μm_eV": 3.15, "direct_absorption_at_589_nm_per_μm": 0.2, "efficiency_of_an_ideal_solar_cell_0.5_μm_thick_by_direct_absorption_percent": 10.9}, "structure": {"cell": {"a": 7.56, "b": 4.584, "c": 7.945, "beta": 110.5}, "sites": [["Li", "1a", 0, 0, 0], ["Li", "1f", 0, 0.5, 0.5], ["Ce", "1e", 0.5, 0.5, 0], ["Ac", "1g", 0.5, 0, 0.5], ["Te", "2m", 0.2364, 0, 0.7541], ["Te", "2n", 0.2313, 0.5, 0.2346]], "relaxed_in": "r²SCAN+rVV10", "starting_structure": "a calculated one from the Alexandria database"}, "ground_state": {"method": "r²SCAN+rVV10", "program": "dft", "energy_above_hull_meV_per_atom": 43, "magnetic_order": "antiferromagnetic"}, "notes_on_the_results": {"notes": ["Every transition is moved up by 0.77 eV, which makes the least direct gap 1.76 eV, as in HSE06. The band gap in HSE06 is 1.72 eV, and without phonons nothing is absorbed between the two.", "The transition across r²SCAN+rVV10's least direct gap is forbidden or nearly so: its Kane energy 2|p|²/m is under 0.01 eV. The first transition at that point whose mean Kane energy is 1 eV or more lies 1.41 eV higher.", "Direct absorption that is under 1 per μm, but can still matter in a thick piece, begins at the least direct gap of 1.76 eV.", "Some polarisation reaches 1 per μm at 2.50 eV, and at 2.65 eV all of them do, a spread of 0.14 eV. The first polarisation lies at 10° from c and the last at 52° from a, 69° apart.", "Up to 9 eV, the mean ε₂, smoothed by 0.1 eV, has peaks of 8.9 at 4.0 eV and 12 at 5.8 eV.", "Light of 589 nm lies above the direct gap, so the index there is the real part of a complex one, which we haven't tested and which can change fast with the wavelength. The mean index rises by 0.2766 from 656 to 486 nm, for an Abbe number of 6.6, which doesn't count, since the crystal absorbs at or near those wavelengths.", "Sunlight (AM1.5G) offers 21.8 mA/cm² above the band gap of 1.72 eV, of which a film 500 nm thick on a mirror, with no reflection at its front, absorbs 8.5. With only the radiative loss of a perfect absorber with that gap, a film's efficiency would be 10.9%.", "The remaining notes are on the crystal's structure and ground state.", "Beside the open 4f shell of trivalent Ce, the gap in r²SCAN+rVV10 usually opens at the 4f levels, and one of this size was typically a third of HSE06's in our tests."]}, "run_times": {"this_property": ["HSE06 single point with band energies (16 atoms, 8 k-points, bands at 5 k-points, spin-polarised): 9.8 min on 32 vCPUs (Intel Xeon).", "r²SCAN+rVV10 single point with independent-particle optics, 2 runs (16 atoms, 80 k-points, spin-polarised): 3.1 min (1 k-point for the optics, 75 empty bands) and 24 min (138 empty bands, k·p interpolation between the k-points) on 16 vCPUs.", "Together these used 12 vCPU-hours."]}}